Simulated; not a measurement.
{"formula": "Rb4Sc3PuTe8", "space_group": "R-3m", "property": "refractive index and optical absorption", "method": {"name": "r²SCAN+rVV10 by independent particles, moved to HSE06's gap, without excitons, local fields, phonons or spin–orbit coupling", "program": "dft", "known_error": "We have no test on magnets, and in our tests on 54 other crystals with direct gaps over 1.2 eV, it missed the refractive index measured below the gap by 3% on average."}, "notes": ["In a magnet one shift for all transitions is crude, and those within an ion's own shell, which colour many such crystals, are missing. Its magnetic order, with its orbitals, has less symmetry than the given structure, and so adds to any difference between polarisations. Domains, or warmth, would average that part out. With Pu, spin–orbit coupling could lower the edge by anything from almost nothing to about 1.2 eV, and no value from this spectrum is corrected for that. If p, d or f levels of Pu and Te form a band edge, spin–orbit coupling mixes them, which can brighten a weak or forbidden transition, though not one that parity forbids, and can shrink the spread between polarisations. r²SCAN+rVV10 misplaces the f levels of Pu, so the transitions from or to them are unreliable.", "Spin–orbit coupling, which is left out, splits a partly filled f shell, and may change the gap and this spectrum markedly.", "The onsets share the error of HSE06's gap. We have no test on such magnets, and in our tests on four magnetic dioxides of actinides HSE06 missed the measured gap by 0.3 eV on average.", "The remaining notes are on the crystal's structure and ground state.", "A partly filled 5f shell has several states in r²SCAN, and a calculation can end in one that is up to 0.1 eV per atom above the lowest, with another gap and another ranking of the magnetic orders.", "With moments on an open 5f shell, the gap in r²SCAN+rVV10 was typically one to two thirds of HSE06's in our tests, both without spin–orbit coupling, which may narrow them.", "r²SCAN+rVV10 can choose the wrong magnetic order, or give one to a crystal that really has none."], "caution": "Some of these results are doubtful; see the notes after them.", "structure": {"cell": {"a": 8.769, "c": 25.152}, "sites": [["Rb", "3a", 0, 0, 0], ["Rb", "9e", 0.5, 0, 0], ["Sc", "9d", 0.5, 0, 0.5], ["Pu", "3b", 0, 0, 0.5], ["Te", "6c", 0, 0, 0.2301], ["Te", "18h", 0.1593, 0.8407, 0.1015]], "relaxed_in": "r²SCAN+rVV10", "starting_structure": "a calculated one from the Alexandria database"}, "values": {"refractive_index_at_long_wavelengths": 2.57, "electronic_permittivity": 6.6, "refractive_index_at_589_nm": 3.03, "refractive_index_at_589_nm_by_polarisation": {"across c": 3.21, "along c": 2.63}, "birefringence_at_long_wavelengths": 0.256, "birefringence_at_589_nm": 0.633, "abbe_number": null, "onset_of_direct_absorption_at_1_per_μm_eV": 1.99, "onset_above_band_gap_eV": 0.4, "onset_of_direct_absorption_at_10_per_μm_eV": 2.38, "direct_absorption_at_589_nm_per_μm": 2.5, "efficiency_of_an_ideal_solar_cell_0.5_μm_thick_by_direct_absorption_percent": 20.5}, "ground_state": {"method": "r²SCAN+rVV10", "program": "dft", "energy_above_hull_meV_per_atom": 10, "magnetic_order": "antiferromagnetic", "kind_of_order_is_decided_in_this_method": false}, "notes_on_the_results": {"notes": ["Every transition is moved up by 0.72 eV, which makes the least direct gap 1.59 eV, as in HSE06. That is also its band gap. The calculated cell, of 32 atoms, is nearly 8 copies of a smaller one, whose bands it folds together, so the least direct gap here may be an indirect gap of that smaller cell.", "The transition across r²SCAN+rVV10's least direct gap is forbidden or nearly so: its Kane energy 2|p|²/m is under 0.01 eV. The first transition at that point whose mean Kane energy is 1 eV or more lies 1.08 eV higher.", "Direct absorption that is under 1 per μm, but can still matter in a thick piece, begins at the least direct gap of 1.59 eV.", "Some polarisation reaches 1 per μm at 1.87 eV, and at 2.38 eV all of them do, a spread of 0.52 eV. By axis, it is first reached at 1.93 eV across c and 2.37 eV along c. In between, the strongest absorption falls back to 0.96 per μm, at 1.91 eV.", "Up to 9 eV, the mean ε₂, smoothed by 0.1 eV, has peaks of 7.3 at 3.2 eV, 7.1 at 4.6 eV, 6.1 at 5.7 eV and 6.4 at 6.9 eV.", "Light of 589 nm lies above the direct gap, so the index there is the real part of a complex one, which we haven't tested and which can change fast with the wavelength. The mean index rises by 0.2783 from 656 to 486 nm, for an Abbe number of 7.3, which doesn't count, since the crystal absorbs at or near those wavelengths.", "Sunlight (AM1.5G) offers 25.9 mA/cm² above the band gap of 1.59 eV, of which a film 500 nm thick on a mirror, with no reflection at its front, absorbs 17.4. With only the radiative loss of a perfect absorber with that gap, a film's efficiency would be 20.5%.", "The order of its spins splits polarisations that the given structure makes alike, so the spread of the onsets is unsure, and the birefringence may owe something to that order.", "The remaining notes are on the crystal's structure and ground state.", "The ground state's moments on plutonium are the spins alone, without the orbital moments that spin–orbit coupling brings. The real moments on plutonium, and their order, may be quite different, or they may vanish.", "In its magnetic order, a distortion strains the crystal by up to 0.3%, which is averaged out in the structure that is given.", "The ground state's band edges weren't searched for again with spin–orbit coupling, so its gap with that may be too wide."]}, "run_times": {"this_property": ["HSE06 single point with band energies, 2 runs (32 atoms, 4 k-points, bands at 5 k-points, spin-polarised): 32 to 59 min each on 32 vCPUs.", "PBEsol+U single point, 2 runs (32 atoms, 3 k-points, spin-polarised): 75 to 77 s each on 4 vCPUs (Intel Xeon).", "PBEsol+U search for the lowest filling of the orbitals (32 atoms, 3 k-points, spin-polarised, light settings): 20 min on 4 vCPUs (Intel Xeon).", "r²SCAN+rVV10 single point with independent-particle optics, 2 runs (32 atoms, 48 k-points, spin-polarised): 3.6 min (1 k-point for the optics, 107 empty bands) and 53 min (243 empty bands, k·p interpolation between the k-points) on 16 vCPUs (AMD EPYC).", "Together these used 65 vCPU-hours."]}}